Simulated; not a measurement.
{"formula": "CsSb(PO4)2", "space_group": "P-3", "property": "point defect", "of": {"defect": "O vacancy", "site": ["O", "2d", "1/3", "2/3", 0.1528]}, "method": {"name": "r²SCAN supercell at one k-point, searched from several starting structures in PBEsol, corrected for its size, and set against HSE06's band edges", "program": "VASP 6.6.1, with our DFT code for the band edges and the permittivity, and pydefect 0.10.1 for the correction", "known_error": "Seven anion vacancies' levels were 0.6 eV from measured ones on average; formation energies were 0.5 eV off for Schottky and Frenkel pairs, nearly all in halides, and a like calculation of neutral oxygen vacancies was 0.8 eV off."}, "notes": ["The remaining notes are on the crystal's structure and ground state.", "The gap in r²SCAN is typically 20 to 30% too narrow, by our tests."], "caution": "Some of these results are doubtful; see the notes after them.", "structure": {"cell": {"a": 4.851, "c": 9.269}, "sites": [["Cs", "1a", 0, 0, 0], ["Sb", "1b", 0, 0, 0.5], ["P", "2d", "1/3", "2/3", 0.3123], ["O", "2d", "1/3", "2/3", 0.1528], ["O", "6g", 0.0551, 0.3498, 0.3745]], "relaxed_in": "r²SCAN", "starting_structure": "a measured one from the Crystallography Open Database"}, "values": {"host_band_gap_eV": 5.24, "stable_charges": [2, 1, 0], "further_charges_may_be_stable": true, "transition_levels": [{"charges": "+2/+1", "above_valence_band_eV": 1.89, "below_conduction_band_eV": 3.35}, {"charges": "+1/0", "above_valence_band_eV": 2.24, "below_conduction_band_eV": 3.0}], "formation_energy_with_fermi_level_at_valence_band_top_eV": {"+2": -1.93, "+1": -0.05, "0": 2.19}, "formation_energy_with_fermi_level_in_mid_gap_eV": 2.19, "growth_for_these_energies": {"favours_the_defect": "most", "chemical_potentials_from_elements_at_0_K_eV": {"O": -1.85}, "in_equilibrium_with": ["solid CsPO₃ from the Materials Project", "solid SbPO₄ from the Materials Project"]}, "opposite_growth": {"chemical_potentials_from_elements_at_0_K_eV": {"O": -1.1}, "in_equilibrium_with": ["O₂ gas at 1000 K and 1 bar"], "adds_to_formation_energy_eV": 0.75}, "unpaired_electrons": {"+2": 0, "+1": 1, "0": 0}, "capture_of_a_carrier": {"charge_before": 1, "captures": "electron", "zero_phonon_line_eV": 3.0, "relaxation_energy_eV": 1.38, "mean_phonon_energy_meV": 71, "huang_rhys_factor": 19.4, "classical_barrier_to_nonradiative_capture_eV": 0.48, "emission_peak_if_radiative_eV": 1.62, "emission_width_at_300_K_eV": 0.79}}, "ground_state": {"method": "r²SCAN", "program": "our DFT code", "energy_above_hull_meV_per_atom": 0, "magnetic_order": "none"}, "notes_on_the_results": {"notes": ["Charges from +2 to 0 were calculated, in a supercell of 48 atoms whose images lie 9.7 Å apart. There, at one mean-value k-point, away from Γ, VASP relaxed about twelve defect structures with PBEsol, and then, with r²SCAN, the best at each charge that the defect held. A relaxation stops, often at its first step in the second functional, once it is predicted to gain under 4 meV more in the first or 8 meV in the second, and that gain is counted. One that runs out of steps may have up to 50 meV left. The size correction (after Kumagai and Oba) uses a static permittivity of 6.0 to 6.7 by axis. Of two sites it is on the one that is lowest at a charge of +2, by 0.68 eV in PBEsol. Its other charges were started only there, and on another site its levels may differ.", "Aligned by the mean electrostatic potential, HSE06's valence-band top lies 0.84 eV below r²SCAN's, and its conduction-band bottom 0.40 eV above r²SCAN's, whose gap is 4.00 eV with the supercell's settings. These values leave out spin–orbit coupling, which hardly changes the ground state's gap. Unless it is said below, a deep level stays put while those edges move, so its depth changes by that edge's shift.", "At a charge of +2, one P atom nearby moves 1.1 Å away from the site, and then has 4 O at 1.51 to 1.69 Å. At a charge of +1, with one unpaired electron and 43% of the atoms' spin on one P, its nearest P (at first 1.48 Å away) moves about 0.15 Å outwards. At a charge of 0, its nearest P (at first 1.48 Å away) moves about 0.15 Å inwards.", "At a charge of +1 the defect can capture an electron from the conduction-band bottom, which frees 3.00 eV. The atoms then move, by 3.1 amu^½ Å in mass-weighted distance, and give 1.38 eV to phonons, so the emission peaks at 1.62 eV. Of that relaxation, 0.39 eV is the correction for the cell's size, mostly for the ions' polarisation beyond it. The motion and its forces are only those within the cell. By the forces that set off that motion, the phonons' mean energy is 71 meV, and so the Huang–Rhys factor is 19. That makes the band 0.74 eV wide at half its height in the cold, and 0.79 eV at 300 K. The two states' parabolas cross 0.48 eV up, which is the classical barrier to capture without light. Any error in HSE06's gap passes into these energies. Stiff modes rule the phonons' mean energy, so the Huang–Rhys factor is a lower bound. The electron is taken from its band's edge, though by this method it first traps itself in this crystal, by 1.34 eV, which would lower the zero-phonon line by as much. In our tests in GaN, this method's emission peaks were 0.15 to 0.9 eV too low.", "At a charge of +1 and 0 at least one starting structure didn't settle, or rearranged the whole cell, and is left out. No run was made at a negative charge, since the search stops where PBEsol shows no level of the defect's own for more electrons, so such a state isn't ruled out.", "Where this defect's charge is +2, an atom has left its site, or a carrier lies some way off, so the defect has no clear centre. The size correction's point charge is then put at whichever of several places, among the defect's parts, makes the correction largest. One point charge describes so extended a defect only roughly, so that energy and its levels are less sure.", "O₂ is taken as no richer than at 1000 K and 1 bar, and all else is at 0 K. With the Fermi level less than 0.97 eV above the valence-band top its energy is below zero, so it would form until it had pushed the Fermi level back.", "Only the nearest neighbours are listed, so longer bonds may be left out. HSE06 often makes so wide a gap too narrow, by a few tenths of an eV or, in the widest, by over 2 eV, so levels may lie further from one edge or both than is given, and one just inside the true gap may be missed. The edges' error also passes into the formation energies of charged states, and of those with a shallow or localised carrier.", "At +2 the search also started with the cation that has lost its O bonded to another anion nearby. The sites were compared without such starts, which only the reported one had. Where that left a charge with several likely forms, r²SCAN relaxed each, and chose among them. A lower form that none of the starts leads to isn't ruled out."]}, "run_times": {"this_property": ["Our DFT code, r²SCAN single point (12 atoms, 75 k-points): 6 s on 4 vCPUs (AMD EPYC).", "Our DFT code, HSE06 single point with band energies (12 atoms, 32 k-points, bands at 1 k-point): 22 s on 16 vCPUs (AMD EPYC).", "Our DFT code, r²SCAN single point with band energies (12 atoms, 144 k-points, bands at 4 k-points): 9 s on 4 vCPUs (AMD EPYC).", "Our DFT code, r²SCAN DFPT Γ-point phonons, permittivity and Born charges with their ground state (12 atoms, 75 k-points, further k-points of its own for the field's response): 21 s on 16 vCPUs (AMD EPYC).", "pydefect, finite-size charge corrections, 13 runs: 2 to 4 s each on 4 vCPUs, summing to 32 s.", "Its runs, timed or not, include those on the perfect crystal, and any on an element, but not those behind its hull of competing phases."]}}